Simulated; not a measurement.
{"material": "amorphous Ta₅₆Sc₄₄ oxide", "nominal_atomic_percent": {"O": 67.32, "Sc": 14.38, "Ta": 18.3}, "how_its_cells_were_made": "The learned potential PET-MAD-S 1.6 cooled 6 melts of about 98 atoms (starting temperature 4100 to 4400 K) at 90 to 96 K/ps, with its pressure corrected to DFT's, to 45% of their starting temperature, and then to 300 K in a few ps. VASP, in r²SCAN+rVV10 without spin, then relaxed each glass's atoms and volume at 0 K. Springs kept the hot anions from pairing. So fast a quench leaves more disorder than a real glass has, and the composition may really crystallise or unmix.", "cell": "Number 3 of 6. One cell's values scatter about the glass's.", "atoms_in_the_cell": {"O": 66, "Sc": 14, "Ta": 18}, "structure": {"method": "A learned potential's quench, last relaxed in r²SCAN+rVV10 by our DFT code.", "cubic_cell_side_angstrom": 10.749, "positions_angstrom": {"O": [[1.31, 5.19, 7.6], [2.9, 8.05, 10.58], [4.24, 1.17, 10.67], [0.69, 2.12, 3.88], [2.42, 0.87, 5.92], [8.16, 1.31, 10.42], [0.85, 6.27, 4.82], [4.43, 7.42, 8.14], [9.02, 6.98, 9.24], [0.56, 5.0, 10.13], [2.22, 8.82, 4.49], [7.08, 9.22, 3.25], [8.4, 8.98, 5.93], [10.53, 2.49, 1.28], [3.79, 0.03, 3.9], [8.08, 6.31, 6.93], [7.06, 6.49, 2.52], [10.17, 2.12, 8.96], [5.58, 4.29, 3.1], [6.93, 0.87, 8.06], [4.62, 7.67, 3.21], [9.02, 5.73, 4.12], [3.69, 6.95, 5.87], [9.13, 9.71, 8.78], [3.84, 5.01, 8.98], [7.77, 3.48, 4.78], [5.07, 7.04, 0.6], [10.41, 3.7, 5.4], [2.94, 5.05, 3.38], [0.3, 7.82, 10.25], [1.95, 9.17, 6.94], [0.31, 4.68, 2.7], [8.5, 4.3, 10.16], [2.54, 2.04, 1.98], [7.11, 8.49, 0.18], [4.02, 10.22, 7.51], [4.14, 2.26, 8.23], [3.15, 2.86, 4.44], [5.19, 1.76, 5.83], [4.73, 9.45, 9.69], [1.94, 2.92, 9.9], [10.04, 8.27, 3.84], [6.42, 6.01, 9.2], [6.25, 6.05, 5.18], [6.02, 3.23, 0.04], [8.04, 3.7, 2.2], [7.23, 0.63, 4.64], [1.4, 7.37, 2.21], [1.5, 2.67, 7.12], [9.45, 6.97, 1.44], [5.23, 9.42, 5.35], [9.1, 1.36, 6.79], [1.95, 7.25, 8.46], [3.42, 4.11, 1.06], [7.17, 3.62, 7.61], [10.41, 7.4, 7.11], [1.76, 10.1, 9.69], [10.49, 9.75, 1.08], [3.51, 4.36, 6.42], [10.62, 10.39, 5.28], [6.72, 8.38, 8.01], [5.21, 9.97, 1.89], [2.23, 10.23, 1.74], [9.83, 4.79, 8.03], [9.37, 0.93, 3.09], [5.11, 1.68, 2.68]], "Sc": [[8.89, 10.05, 4.15], [9.95, 5.51, 5.99], [2.89, 6.97, 3.91], [1.43, 4.11, 4.4], [5.09, 0.54, 8.84], [4.07, 3.34, 10.04], [0.3, 1.5, 5.76], [5.57, 7.6, 6.28], [0.42, 0.85, 2.14], [9.18, 8.48, 0.12], [7.2, 2.09, 6.15], [9.58, 2.99, 3.38], [0.52, 8.53, 5.54], [1.26, 3.78, 0.98]], "Ta": [[3.27, 9.96, 5.63], [7.11, 5.07, 3.91], [3.81, 0.6, 1.63], [1.48, 8.71, 0.81], [5.75, 10.6, 3.8], [8.73, 0.83, 8.61], [6.01, 7.92, 2.05], [5.71, 7.74, 9.75], [0.69, 3.44, 8.63], [2.87, 9.04, 8.75], [10.38, 6.61, 2.95], [3.96, 3.48, 2.79], [8.55, 8.18, 7.53], [0.19, 6.44, 8.91], [7.85, 5.06, 8.47], [3.56, 2.45, 6.39], [3.17, 5.9, 7.54], [7.76, 3.02, 0.48]]}}, "density": {"method": "The volume that VASP's r²SCAN+rVV10 gave after the learned potential's quench.", "known_error": "It was 4% from the measured density (root mean square) in 45 oxide glasses and dense films.", "g_per_cm3": 6.61}, "thermal_conductivity": {"method": "Calculated by the harmonic theory of Allen and Feldman, in r²SCAN+rVV10 without spin, by our plane-wave PAW DFT code. That relaxed the cell's atoms again at its volume, to 0.003 eV/Å, and found its force constants by perturbation theory, at 500 eV and Γ. They were interpolated to 4×4×4 wavevectors, with the long-ranged forces of the Born charges. A mode's diffusivity sums its couplings to the others by the heat flux, and we gave that sum's delta function a Gaussian's standard deviation of 1.2 meV, which is four spacings of the lower half of the modes. The modes have Bose–Einstein statistics, and the structure is frozen at every temperature. Anharmonicity, the long free paths of sound waves, any electrons' heat and a film's interfaces are left out.", "known_error": "It usually reads low, and it failed its check on films. For about 55 bulk oxide glasses at room temperature, it gave a median 0.8 of the measured value, and 0.65 to 1.1 for eight in ten. About a quarter of those were measured as diffusivities, which we multiplied by our own heat capacities. For 19 oxide and nitride films the median was 0.8 too, but that range was 0.5 to 1.6, and it predicted the changes between one laboratory's films no better than assuming none. In–Zn and In–Ga–Zn oxides read 0.45 to 0.75, and no oxide of Hf or Zr could be checked. Other temperatures are nearly unchecked, and the cold values can be much lower still, as Si₃N₄'s was at 100 K.", "at_300_k_w_per_m_k": 0.835, "along_x_y_and_z_at_300_k_w_per_m_k": [0.856, 0.857, 0.792], "by_temperature_w_per_m_k": {"100 K": 0.393, "150 K": 0.559, "200 K": 0.682, "250 K": 0.771, "300 K": 0.835, "400 K": 0.917, "500 K": 0.963, "600 K": 0.991}}, "dielectric_response": {"method": "Perturbation theory in r²SCAN+rVV10 by our DFT code, on a shifted 2×2×2 mesh, with the ions' part from the harmonic modes at Γ. One soft mode can dominate that part in a cell.", "known_error": "These weren't themselves checked against measurements. In 356 oxide cells both constants were a median 2% above those of a method in VASP, whose static constant erred by about 25% against measured oxides. That one was 1.6 to 1.8 times too high for five of nine films with much La or Zr, and only 0.4 to 0.6 of the four highest measured constants, those of Nb₂O₅, SrTa₂O₆, LaLuO₃ and a bismuth borate.", "electronic_dielectric_constant": 4.4, "static_dielectric_constant": 19.5, "mean_born_charges_e": {"O": -2.46, "Sc": 4.03, "Ta": 5.87}}, "run_times": ["r²SCAN+rVV10 relaxation, perturbation theory with a field and Allen–Feldman sums in our DFT code (98 atoms): 621 s on 16 vCPUs (AMD EPYC)."]}